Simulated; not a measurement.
{"formula": "Gd2TiO5", "space_group": "P2_1/c", "property": "band gap", "method": {"name": "HSE06, without phonons or spin–orbit coupling", "program": "dft", "known_error": "In our tests on 35 oxides of early transition metals to which it gave over 4 eV, HSE06's gap was always wider than the measured one, mostly an edge of absorption, by 1.0 eV on average."}, "notes": ["HSE06 with spin–orbit coupling isn't set up here for magnets.", "Coordinates of k are in the reciprocal axes of the conventional cell.", "The remaining notes are on the crystal's structure and ground state.", "r²SCAN can choose the wrong magnetic order, or give one to a crystal that really has none."], "caution": "The crystal's structure or ground state is in some doubt; see the notes after the results.", "values": {"band_gap_eV": 5.52, "gap_type": "indirect", "valence_top_at": "zone-boundary point k = (0.5, 0.5, 0)", "conduction_bottom_at": "Γ", "least_direct_gap_eV": 5.67, "least_direct_gap_at": "Γ", "band_gap_with_spin_orbit_eV": null}, "structure": {"cell": {"a": 9.495, "b": 7.067, "c": 6.915, "beta": 97.55}, "sites": [["Gd", "4e", 0.0316, 0.1194, 0.228], ["Gd", "4e", 0.349, 0.1442, -0.0283], ["Ti", "4e", 0.2992, 0.6027, -0.0266], ["O", "4e", 0.107, 0.6439, 0.9639], ["O", "4e", 0.1035, 0.1198, 0.9135], ["O", "4e", 0.2803, 0.0711, 0.2724], ["O", "4e", 0.3605, 0.0697, 0.6531], ["O", "4e", 0.4042, 0.6815, 0.4822]], "relaxed_in": "r²SCAN", "starting_structure": "a calculated one from the Materials Project"}, "ground_state": {"method": "r²SCAN", "program": "dft", "energy_above_hull_meV_per_atom": 48, "band_gap_eV": 4.36, "magnetic_order": "antiferromagnetic", "kind_of_order_is_decided_in_this_method": false}, "notes_on_the_results": {"notes": ["The remaining notes are on the crystal's structure and ground state.", "The crystal's relaxation moved far from the starting structure.", "The crystal lies 48 meV per atom above another structure of this formula, one from the Materials Project in space group Pnma.", "The magnetic order is undecided, since the lowest states are too close to rank with confidence."]}, "run_times": {"this_property": ["HSE06 single point with band energies (32 atoms, 12 k-points, bands at 6 k-points, spin-polarised): 84 s on 16 vCPUs (AMD EPYC)."]}}